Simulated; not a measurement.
{"formula": "BiI", "space_group": "C2/m", "property": "phonon spectrum", "method": {"name": "harmonic phonons by finite displacements in r²SCAN+rVV10", "program": "The DFT code for the forces and phonopy 4.13 for the interpolation, with our own scripts for the force constants and sums", "known_error": "In our tests of r²SCAN on insulators without moments, the highest optical frequency at Γ, without any longitudinal shift, was typically 1.3% from the measured one (91 crystals) and the entropy at 298 K 1.2% (62), with nine in ten within about 6 and 4%, but one soft polar mode was 30% too low."}, "notes": ["The force constants are from frozen waves at 6 distinct wavevectors, on a superlattice that is at least 8 Å across.", "The LO–TO splitting is from Born charges and ε∞ found by perturbation theory with r²SCAN.", "The optical frequencies at Γ are without the shift of the longitudinal modes.", "The sums over the modes are given whether or not the crystal survives to each temperature, and leave out anharmonicity and thermal expansion.", "An instability between the calculated wavevectors could be missed, as could a weak one to a uniform strain.", "The Debye temperature is that of a Debye spectrum with the same mean frequency, and can lie far from the usual one, which rests on the sound waves.", "The dispersion's lines are in the reciprocal axes of the conventional cell, and run from Γ up to the wave that doubles the primitive cell. A point with * is interpolated, which is least sure for the lowest branches, and can make a real mode imaginary. At ζ = 0 the longitudinal modes have their shift for that direction. On a superlattice under 10 Å across, a low mode with * can be off by half or more, as one was in our test of HfVGe.", "Wavevectors q are in the reciprocal axes of the conventional cell.", "The vibrations are calculated without spin–orbit coupling, which can shift them with such heavy atoms.", "The remaining notes are on the crystal's structure and ground state.", "Without spin–orbit coupling, the gap in r²SCAN+rVV10 of a compound of Pb, Bi or Po can be far wider than the real one, as it is in PbTe and Bi₂Te₃.", "With spin–orbit coupling a gap in r²SCAN+rVV10 is usually too narrow, so it needn't be nearer the real one than the gap without."], "caution": "Some of these results are doubtful; see the notes after them.", "values": {"has_imaginary_modes": false, "highest_frequency_cm-1": 142, "optical_frequencies_at_gamma_cm-1": [22, 23, 32, 37, 41, 42, 54, 57, 61, 66, 67, 93, 94, 106, 109, 113, 113, 114, 125, 131, 132], "highest_longitudinal_frequency_at_gamma_cm-1": 136, "frequencies_at_zone_boundary_cm-1": {"q = (0, 0, 1/2)": [7, 14, 18, 22, 23, 37, 37, 39, 43, 50, 57, 64, 66, 67, 93, 94, 107, 109, 112, 114, 116, 123, 132, 133], "q = (1, 0, 0)": [15, 18, 19, 25, 29, 32, 35, 38, 49, 54, 57, 60, 70, 74, 91, 91, 103, 106, 113, 114, 115, 132, 137, 137], "q = (1, 0, 1/2)": [21, 22, 24, 25, 27, 35, 36, 40, 46, 49, 57, 62, 71, 72, 90, 92, 103, 106, 113, 114, 118, 128, 132, 142], "q = (1/2, 1/2, 1/2)": [27, 31, 34, 36, 39, 45, 48, 50, 53, 54, 57, 59, 71, 73, 96, 97, 100, 101, 114, 114, 115, 119, 121, 121], "q = (1/2, 1/2, 0)": [29, 29, 32, 35, 35, 41, 48, 49, 53, 56, 58, 60, 72, 73, 95, 97, 100, 101, 112, 112, 117, 117, 121, 125]}, "dispersion_cm-1": {"(ζ, 0, 0)": {"ζ = 0": [0, 0, 0, 22, 23, 33, 37, 41, 43, 54, 57, 61, 66, 67, 93, 94, 106, 109, 113, 113, 114, 131, 132, 136], "ζ = 1/4*": [6, 7, 10, 21, 24, 32, 37, 38, 46, 54, 56, 61, 67, 68, 93, 94, 106, 108, 113, 114, 114, 132, 132, 137], "ζ = 1/2*": [11, 13, 18, 21, 27, 31, 36, 37, 48, 54, 56, 61, 68, 70, 92, 93, 105, 107, 112, 114, 114, 132, 133, 138], "ζ = 3/4*": [14, 18, 18, 25, 28, 31, 36, 37, 49, 54, 57, 60, 70, 72, 92, 92, 103, 106, 113, 114, 115, 132, 135, 138], "ζ = 1": [15, 18, 19, 25, 29, 32, 35, 38, 49, 54, 57, 60, 70, 74, 91, 91, 103, 106, 113, 114, 115, 132, 137, 137]}, "(0, ζ, 0)": {"ζ = 0": [0, 0, 0, 22, 23, 32, 38, 41, 42, 54, 57, 61, 67, 93, 93, 106, 109, 112, 113, 113, 114, 125, 131, 132], "ζ = 1/4*": [19, 24, 30, 35, 36, 40, 47, 50, 53, 56, 59, 60, 77, 80, 86, 94, 108, 108, 112, 115, 118, 118, 124, 126], "ζ = 1/2*": [28, 30, 32, 35, 38, 38, 47, 51, 54, 55, 58, 60, 72, 73, 96, 98, 99, 100, 112, 112, 116, 118, 123, 123], "ζ = 3/4*": [22, 25, 28, 34, 40, 45, 47, 51, 52, 56, 59, 61, 81, 81, 90, 91, 105, 107, 110, 114, 117, 119, 123, 128], "ζ = 1": [15, 18, 19, 25, 29, 32, 35, 38, 49, 54, 57, 60, 70, 74, 91, 91, 103, 106, 113, 114, 115, 132, 137, 137]}, "(0, 0, ζ)": {"ζ = 0": [0, 0, 0, 22, 23, 32, 37, 41, 43, 54, 57, 66, 67, 67, 93, 94, 107, 109, 113, 113, 114, 126, 131, 132], "ζ = 1/8*": [2, 4, 9, 22, 23, 32, 37, 41, 43, 53, 57, 66, 66, 67, 93, 94, 107, 109, 112, 114, 114, 126, 132, 132], "ζ = 1/4*": [5, 8, 16, 21, 23, 33, 37, 41, 43, 52, 56, 66, 66, 67, 93, 94, 107, 109, 112, 114, 115, 125, 132, 132], "ζ = 3/8*": [6, 12, 19, 22, 22, 35, 37, 41, 43, 51, 57, 65, 66, 67, 93, 94, 107, 109, 112, 114, 116, 124, 132, 133], "ζ = 1/2": [7, 14, 18, 22, 23, 37, 37, 39, 43, 50, 57, 64, 66, 67, 93, 94, 107, 109, 112, 114, 116, 123, 132, 133]}}, "density_of_states": {"bin_width_cm-1": 10, "percent_of_modes": [0, 2, 8, 12, 10, 14, 4, 6, 3, 8, 8, 15, 7, 3, 0]}, "mean_frequency_cm-1": 73, "mean_frequency_by_element_cm-1": {"Bi": 76, "I": 71}, "debye_temperature_of_the_mean_frequency_K": 141, "widest_gap_cm-1": 0, "zero_point_energy_meV_per_atom": 13.7, "vibrational_free_energy_meV_per_atom": {"50 K": 11, "100 K": -1, "200 K": -40, "298 K": -90, "600 K": -291, "1000 K": -618}, "vibrational_entropy_J_per_K_mol_atoms": {"50 K": 14.5, "100 K": 28.5, "200 K": 44.8, "298 K": 54.5, "600 K": 71.9, "1000 K": 84.6}, "isochoric_heat_capacity_J_per_K_mol_atoms": {"50 K": 17.2, "100 K": 22.4, "200 K": 24.2, "298 K": 24.6, "600 K": 24.9, "1000 K": 24.9}, "isochoric_specific_heat_at_298_K_J_per_g_K": 0.147, "mean_on_site_force_constant_N_per_m": {"Bi": 90, "I": 45}, "rms_displacement_along_one_axis_at_298_K_Å": {"Bi": 0.143, "I": 0.16}, "rms_displacement_along_one_axis_at_0_K_Å": {"Bi": 0.04, "I": 0.049}, "rms_displacement_by_axis_at_298_K_Å": {"Bi": {"a": 0.152, "b": 0.131, "c": 0.141}, "I": {"a": 0.146, "b": 0.133, "c": 0.198}}}, "measured": ["Measured: highest zone-centre phonon 115 cm⁻¹ (polarised Raman at room temperature).", "Measured: standard entropy 29.5 cal/(mol K) (298 K).", "Measured: standard entropy 29.5 cal/(mol K), or 61.7 J/(K·mol of atoms) (298 K)."], "structure": {"cell": {"a": 14.805, "b": 4.363, "c": 10.571, "beta": 108.4}, "sites": [["Bi", "4i", 0.1772, 0, 0.4898], ["Bi", "4i", 0.2065, 0, 0.7896], ["I", "4i", 0.1354, 0, 0.1192], ["I", "4i", 0.4511, 0, 0.2739]], "relaxed_in": "r²SCAN+rVV10", "starting_structure": "a measured one from the Crystallography Open Database"}, "ground_state": {"method": "r²SCAN+rVV10", "program": "dft", "energy_above_hull_meV_per_atom": 12, "magnetic_order": "none"}, "notes_on_the_results": {"notes": ["The zone's boundary is listed only where a wave doubles the cell. The softest mode there has 63% of its kinetic energy on Bi and 37% on I, and moves the atoms mostly along b.", "The spectrum has no gap wider than 6 cm⁻¹.", "The displacements are rough, since they rest on long waves that slide layers, chains or molecules past one another."]}, "run_times": {"this_property": ["r²SCAN+rVV10 single point, 65 runs: from 13 s (8 atoms, 192 k-points) to 70 s (16 atoms, 96 k-points) on 16 vCPUs (AMD EPYC), summing to 40 min.", "r²SCAN DFPT permittivity and Born charges with their ground state (8 atoms, 80 k-points, 360-point k-mesh for the density and further k-points of its own for the field's response): 89 s on 16 vCPUs (AMD EPYC).", "phonopy, phonon spectrum and thermal properties from given force constants (8 atoms): 2 s on 4 vCPUs (Intel Xeon).", "phonopy, phonon density of states from given force constants (8 atoms): 2 s on 4 vCPUs (Intel Xeon).", "phonopy, phonon dispersion from given force constants (8 atoms): 2 s on 4 vCPUs (Intel Xeon).", "Together these used 11 vCPU-hours."]}}